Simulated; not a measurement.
{"formula": "SrCuF4", "space_group": "Cmc2_1", "property": "electric field gradients and quadrupole couplings", "method": {"name": "r²SCAN+U (U = 3 eV on Cu)", "program": "dft", "known_error": "In our tests on 74 crystals, none a known magnet or with a U, 83 quadrupole couplings lay typically 10% from the measured ones, but small ones can be far off, and in four salts with nearly degenerate d orbitals Fe's Mössbauer splittings were mostly 1.6 to 3 times too large."}, "notes": ["The gradients are for atoms at rest. Vzz is the tensor's principal value of largest size. A coupling is the size of eQVzz/h, for the isotope's tabulated quadrupole moment Q (Stone, IAEA, INDC(NDS)-0833, 2021). A site's number counts its element's sites in the structure's order.", "The gradients are those of the magnetic state, whose order, uneven filling of the orbitals or slight distortion can give a site a gradient or an asymmetry that the structure's symmetry forbids. Where it makes a site's atoms differ, the largest is given. An NQR line leaves out the hyperfine field of that order, which would split it.", "The remaining notes are on the crystal's structure and ground state.", "In our tests on five chlorides and bromides, the gap in r²SCAN with a U was up to 1.5 eV too narrow. We have tested no fluoride, whose gap may be several eV too narrow.", "r²SCAN+U can choose the wrong magnetic order, or give one to a crystal that really has none."], "caution": "Some of these results are doubtful; see the notes after them.", "values": {"sites": {"Sr": {"Vzz_1e21_V_per_m2": 7.38, "asymmetry": 0.24, "isotope": "87Sr", "quadrupole_coupling_size_MHz": 54.4, "highest_NQR_line_MHz": 9.03}, "Cu": {"Vzz_1e21_V_per_m2": -23.3, "asymmetry": 0.91, "Vzz_axis": "at 84° to its shortest bond (to F)", "isotope": "63Cu", "quadrupole_coupling_size_MHz": 124, "highest_NQR_line_MHz": 69.9}, "F1": {"Vzz_1e21_V_per_m2": 10.9, "asymmetry": 0.19}, "F2": {"Vzz_1e21_V_per_m2": 6.86, "asymmetry": 0.14}, "F3": {"Vzz_1e21_V_per_m2": 3.34, "asymmetry": 0.14}, "F4": {"Vzz_1e21_V_per_m2": 8.31, "asymmetry": 0.06}}}, "structure": {"cell": {"a": 3.951, "b": 14.292, "c": 5.778}, "sites": [["Sr", "4a", 0, 0.1589, 0], ["Cu", "4a", 0, 0.4159, 0.0569], ["F", "4a", 0, 0.0807, 0.5897], ["F", "4a", 0, 0.3037, 0.2369], ["F", "4a", 0, 0.3263, 0.7628], ["F", "4a", 0, 0.4642, 0.4306]], "relaxed_in": "r²SCAN+U (U = 3 eV on Cu)", "starting_structure": "a calculated one from the Open Quantum Materials Database"}, "ground_state": {"method": "r²SCAN+U", "program": "dft", "energy_above_hull_meV_per_atom": 35, "magnetic_order": "antiferromagnetic"}, "notes_on_the_results": {"notes": ["By Löwdin's projections, Cu's d orbitals hold 9.16 electrons, and dxy + dx²−y² − (dxz + dyz)/2 − dz² is −0.70, with z along the axis of Vzz. These counts move charge from anions to cations, so they compare only between sites with like neighbours, and to about 0.03 electron. A positive imbalance makes Vzz more positive, but uneven p orbitals, which aren't counted, often outweigh it.", "Where the asymmetry is near 1, Vzz's sign and axis say little.", "The remaining notes are on the crystal's structure and ground state.", "The crystal's relaxation moved far from the starting structure.", "The crystal lies 35 meV per atom above another structure of this formula, a measured one (COD 1534089) in space group I4/mcm.", "The electrons with a U may settle in several states, and this is the lowest that a search found in this cell."]}, "run_times": {"this_property": ["r²SCAN+U single point with electric field gradients (24 atoms, 120 k-points, spin-polarised): 42 s on 16 vCPUs (AMD EPYC).", "r²SCAN+U single point (24 atoms, 120 k-points, spin-polarised): 55 s on 16 vCPUs (AMD EPYC).", "Together these used 26 vCPU-minutes."]}}